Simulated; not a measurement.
{"formula": "C16H10Cl4O6Zn", "space_group": "P-1", "property": "point defect", "of": {"defect": "H vacancy", "site": ["H", "2i", 0.4993, 0.6251, 0.5091]}, "method": {"name": "r²SCAN+rVV10 supercell at one k-point, searched from several starting structures in PBEsol, corrected for its size, and set against HSE06's band edges", "program": "VASP 6.6.1, with our DFT code for the band edges and the permittivity, our DFT code for the search for higher spins, and pydefect 0.10.1 for the correction"}, "notes": ["The remaining notes are on the crystal's structure and ground state.", "The gap in r²SCAN+rVV10 is typically 20 to 30% too narrow, by our tests."], "caution": "Some of these results are doubtful; see the notes after them.", "structure": {"cell": {"a": 4.666, "b": 10.249, "c": 18.537, "alpha": 80.19, "beta": 90.49, "gamma": 83.2}, "sites": [["Zn", "2i", 0.1704, 0.0373, 0.4127], ["H", "2i", 0.1682, 0.6113, 0.9017], ["H", "2i", 0.1877, 0.6021, 0.4598], ["H", "2i", 0.2365, 0.3355, 0.2662], ["H", "2i", 0.3412, 0.063, 0.0252], ["H", "2i", 0.3099, 0.3247, 0.8016], ["H", "2i", 0.39, 0.7678, 0.8109], ["H", "2i", 0.3754, 0.0814, 0.2372], ["H", "2i", 0.425, 0.9129, 0.2777], ["H", "2i", 0.4993, 0.6251, 0.5091], ["H", "2i", 0.4541, 0.3063, 0.3895], ["C", "2i", 0.0532, 0.0107, 0.112], ["C", "2i", 0.1039, 0.7172, 0.8974], ["C", "2i", 0.1007, 0.2354, 0.0567], ["C", "2i", 0.1392, 0.7733, 0.5099], ["C", "2i", 0.1555, 0.9438, 0.8411], ["C", "2i", 0.1811, 0.0994, 0.0611], ["C", "2i", 0.2299, 0.8069, 0.8461], ["C", "2i", 0.2426, 0.4218, 0.6897], ["C", "2i", 0.2638, 0.6295, 0.5104], ["C", "2i", 0.3016, 0.5265, 0.635], ["C", "2i", 0.3, 0.97, 0.6756], ["C", "2i", 0.3593, 0.4063, 0.7601], ["C", "2i", 0.3881, 0.4017, 0.2784], ["C", "2i", 0.4596, 0.0014, 0.7411], ["C", "2i", 0.4562, 0.5042, 0.2248], ["C", "2i", 0.489, 0.6138, 0.6517], ["O", "2i", 0.0304, 0.9717, 0.6787], ["O", "2i", 0.0623, 0.2019, 0.4479], ["O", "2i", 0.1734, 0.5353, 0.5678], ["O", "2i", 0.2517, 0.8564, 0.4645], ["O", "2i", 0.2729, 0.0394, 0.795], ["O", "2i", 0.435, 0.9455, 0.6197], ["Cl", "2i", 0.0276, 0.3059, 0.669], ["Cl", "2i", 0.1517, 0.8416, 0.1178], ["Cl", "2i", 0.2622, 0.3445, 0.9925], ["Cl", "2i", 0.3036, 0.5222, 0.1378]], "relaxed_in": "r²SCAN+rVV10", "starting_structure": "a measured one from the Crystallography Open Database"}, "values": {"host_band_gap_eV": 4.28, "stable_charges": [0, -1], "further_charges_may_be_stable": true, "transition_levels": [{"charges": "0/-1", "above_valence_band_eV": 2.13, "below_conduction_band_eV": 2.15}], "formation_energy_with_fermi_level_at_valence_band_top_eV": {"0": 1.19, "-1": 3.32}, "formation_energy_with_fermi_level_in_mid_gap_eV": 1.18, "growth_for_these_energies": {"chemical_potentials_from_elements_at_0_K_eV": {"H": -0.6}, "in_equilibrium_with": ["the phases into which the crystal would decompose, in its place", "elemental C", "solid CO₂ from the Materials Project", "solid (H₃O)Cl from the Materials Project", "solid (H₃O)Cl·2H₂O from the Materials Project"]}, "unpaired_electrons": {"0": 1, "-1": 0}, "capture_of_a_carrier": {"charge_before": 0, "captures": "electron", "zero_phonon_line_eV": 2.15, "relaxation_energy_eV": 0.82, "mean_phonon_energy_meV": 126, "huang_rhys_factor": null, "classical_barrier_to_nonradiative_capture_eV": 0.54, "emission_peak_if_radiative_eV": 1.33, "emission_width_at_300_K_eV": 0.76}}, "ground_state": {"method": "r²SCAN+rVV10", "program": "our DFT code", "energy_above_hull_meV_per_atom": 284, "magnetic_order": "none"}, "notes_on_the_results": {"notes": ["Charges from +3 to −1 were calculated, in a supercell of 148 atoms whose images lie 9.3 Å apart. There, at one mean-value k-point, away from Γ, VASP relaxed ten defect structures with PBEsol, and then, with r²SCAN+rVV10, the best at each charge that the defect held. A relaxation stops, often at its first step in the second functional, once it is predicted to gain under 4 meV more in the first or 8 meV in the second, and that gain is counted. One that runs out of steps may have up to 50 meV left. The size correction (after Kumagai and Oba) uses a static permittivity of 3.1 to 3.9 by axis. Of three sites it is on the one that is lowest at a charge of +1, by 1.23 and 1.52 eV in PBEsol. Its other charges were started only there, and on another site its levels may differ. Of the ten sites that H has, only three were calculated.", "Aligned by the mean electrostatic potential, HSE06's valence-band top lies 0.43 eV below r²SCAN+rVV10's, and its conduction-band bottom 0.44 eV above r²SCAN+rVV10's, whose gap is 3.42 eV with the supercell's settings. Unless it is said below, a deep level stays put while those edges move, so its depth changes by that edge's shift.", "It isn't known whether the defect can turn positive.", "At a charge of 0, with one unpaired electron and 56% of the atoms' spin on one C, its nearest C (at first 1.09 Å away) moves about 0.25 Å outwards. At a charge of −1, its nearest C (at first 1.09 Å away) moves about 0.2 Å outwards.", "By these energies the crystal can't form from Cl₂, H₂ and O₂ at 1000 K and 1 bar (−1.20 eV for Cl, −0.71 eV for H and −1.10 eV for O), so, of the growths that its competing phases allow, the one that needs the least of those gases is taken, whether or not it is the best. These energies put the crystal 284 meV per atom above its competing phases of other formulas, so it is taken as level with them, which narrows the chemical potentials' range or fixes them.", "Where a closed shell's last filled and first empty orbitals lay close in energy and were at least partly localised, our DFT code relaxed it in r²SCAN+rVV10 both without spin and as a triplet. For the charge of +1, where they lay 0.04 eV apart, the triplet puts a hole into the valence band, and so isn't counted as a state of the defect; its total energy is 0.15 eV lower than the closed shell's. With the true, wider gap the defect might hold such a triplet, so the spin at +1 is unsure in r²SCAN+rVV10. No state with opposed spins and no net moment was sought.", "At a charge of 0 the defect can capture an electron from the conduction-band bottom, which frees 2.15 eV. The atoms then move, by 3.9 amu^½ Å in mass-weighted distance, and give 0.82 eV to phonons, so the emission peaks at 1.33 eV. Of that relaxation, 0.10 eV is the correction for the cell's size, mostly for the ions' polarisation beyond it. The motion and its forces are only those within the cell. By the forces that set off that motion, the phonons' mean energy is 126 meV, and so the Huang–Rhys factor is 6.5. That makes the band 0.76 eV wide at half its height in the cold, and 0.76 eV at 300 K. The two states' parabolas cross 0.54 eV up, which is the classical barrier to capture without light. Any error in HSE06's gap passes into these energies. Stiff modes rule the phonons' mean energy, and far softer ones the atoms' motion, so that Huang–Rhys factor can't be trusted. The electron is taken from its band's edge, though by this method it first traps itself in this crystal, by 0.80 eV, which would lower the zero-phonon line by as much. In our tests in GaN, this method's emission peaks were 0.15 to 0.9 eV too low.", "This method gives each carrier all of its band edge's move from r²SCAN to HSE06, or none of it, though a carrier may really take a part. Carriers that several atoms near the defect share are given none, which may leave the calculated state too low at a charge of +1 and 0. So the energy at a charge of +1 turns on that, and isn't settled.", "These numbers aren't settled, and are only for information. With the Fermi level at the valence-band top, the formation energy came out at 1.35 eV at a charge of +1.", "With the Fermi level less than 0.96 eV below the conduction-band bottom its energy is below zero, so it would form until it had pushed the Fermi level back. No growth is in equilibrium with so unstable a crystal. Its own atoms' chemical potentials are on average 0.28 eV higher than those that are used, and one element's may be many times that, which would shift the formation energies, but not the levels.", "HSE06 often makes so wide a gap too narrow, by a few tenths of an eV or, in the widest, by over 2 eV, so levels may lie further from one edge or both than is given, and one just inside the true gap may be missed. The edges' error also passes into the formation energies of charged states, and of those with a shallow or localised carrier.", "The remaining notes are on the crystal's structure and ground state.", "Its volume ends 5% smaller than in the measured structure from which it began. The calculation leaves out thermal and zero-point expansion."], "on_the_method": {"known_error": "This sort of defect wasn't checked systematically, but donors' levels deeper than 0.1 eV were 0.4 eV from measured ones on average, and anion vacancies' 0.6 eV; formation energies were 0.5 eV off for Schottky and Frenkel pairs, nearly all in halides, and a like calculation of neutral oxygen vacancies was 0.8 eV off."}}, "run_times": {"this_property": ["Our DFT code, r²SCAN single point, 2 runs (74 atoms): 9 s (12 k-points) and 27 s (48 k-points) on 16 vCPUs (AMD EPYC).", "Our DFT code, r²SCAN single point with band energies, 3 runs (74 atoms): from 15 s (30 k-points, bands at 4 k-points) to 23 s (12 k-points, bands at 22 k-points) on 16 vCPUs (AMD EPYC), summing to 61 s.", "Our DFT code, HSE06 single point with band energies (74 atoms, 8 k-points, bands at 2 k-points): 6.5 min on 32 vCPUs (Intel Xeon).", "Our DFT code, r²SCAN DFPT Γ-point phonons, permittivity and Born charges with their ground state (74 atoms, 12 k-points, further k-points of its own for the field's response): 3.3 min on 16 vCPUs (AMD EPYC).", "pydefect, finite-size charge corrections, 12 runs: 2 to 4 s each on 4 vCPUs, summing to 32 s.", "Our DFT code, r²SCAN+rVV10 relaxation of a supercell's atoms, to compare its spins, 2 runs (147 atoms, 1 k-point): 5.4 min (4 steps) and 22 min (spin-polarised, 8 steps) on 4 vCPUs (Intel Xeon).", "Its runs, timed or not, include those on the perfect crystal, and any on an element, but not those behind its hull of competing phases."]}}